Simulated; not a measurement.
{"formula": "LaSc5In3", "space_group": "P-62m", "property": "relaxed structure and formation energy", "method": {"name": "r²SCAN", "program": "dft", "known_error": "On alloys and other crystals with few anions or none in our tests, it missed measured formation enthalpies by 0.05 eV per atom and volumes by 1.5% on average. Its competing phases and elements may have used any of our builds. Put on one zero, their energies agreed within 0.13 meV per atom in nine of ten, but about one magnetic run in fifty ended in another state."}, "notes": ["A learned potential took the relaxation's first steps, and DFT finished it. No distortion of lower symmetry was looked for, except any that an order of spins or orbitals brings, so the crystal may be unstable against one.", "The hull is built from a list of measured and predicted phases of these elements, in the same method. Most of those were relaxed by a learned potential and then loosely by DFT, which in a few left the potential's cell as it was.", "In our tests the cohesive energies of 22 transition metals missed by 0.4 eV per atom on average, and a compound carries its elements' errors in proportion.", "The states at the Fermi level are averaged over about 0.1 eV.", "A label such as Sc1 counts that element's sites, in the structure's order.", "The formation energy is relative to double hcp La, hcp Sc (ferromagnetic in r²SCAN, unlike the real metal; the moments lower that metal by about 40 meV per Sc atom) and tetragonal In.", "Our list of phases has no other structure of this formula, so none was compared."], "caution": "Some of these results are doubtful; see the notes after them.", "values": {"formation_energy_eV_per_atom": -0.431, "energy_above_hull_meV_per_atom": 50, "cohesive_energy_eV_per_atom": 3.91, "band_gap_eV": 0.0, "states_at_fermi_level_per_eV_per_atom": 0.74, "unenhanced_sommerfeld_coefficient_mJ_per_K2_per_mol_of_atoms": 1.75, "density_g_per_cm3": 5.33, "volume_Å3_per_atom": 24.51, "magnetic_order": "antiferromagnetic", "kind_of_order_is_decided_in_this_method": false, "net_moment_μB_per_formula_unit": 0.0, "dimensions_of_bonding": 3, "is_polar": false, "nearest_neighbours_Å": {"Sc–In": 2.85, "La–La": 2.9, "Sc–Sc": 3.14}, "neighbours": {"La": "2 La at 2.90 and 3.51 Å, 6 Sc (3 at 3.33 and 3 at 3.41 Å) and 6 In (3 at 3.39 and 3 at 3.55 Å)", "Sc1": "5 In (1 at 2.85, 2 at 3.03 and 2 at 3.20 Å), 2 La at 3.33 Å and 4 Sc at 3.38 Å", "Sc2": "5 In (1 at 2.90, 2 at 3.01 and 2 at 3.21 Å), 4 Sc at 3.38 Å and 2 La at 3.41 Å", "Sc3": "8 Sc (1 at 3.14, 1 at 3.27 and 6 at 3.38 Å) and 6 In (3 at 3.31 and 3 at 3.35 Å)", "In1": "9 Sc at 2.85 to 3.35 Å and 2 La at 3.39 Å", "In2": "9 Sc at 2.90 to 3.31 Å and 2 La at 3.55 Å"}, "lowest_mixture_of_other_formulas": [{"formula": "Sc2In", "space_group": "P6_3/mmc", "share_of_atoms": 0.733, "formation_energy_eV_per_atom": -0.477, "structure_is_from": "the Materials Project"}, {"formula": "La5In3", "space_group": "I4/mcm", "share_of_atoms": 0.178, "formation_energy_eV_per_atom": -0.547, "structure_is_by_analogy": true}, {"formula": "Sc3In", "space_group": "P6_3/mmc", "share_of_atoms": 0.089, "formation_energy_eV_per_atom": -0.382, "structure_is_from": "the Materials Project"}], "energy_above_that_mixture_meV_per_atom": 50}, "structure": {"cell": {"a": 8.917, "c": 6.407}, "sites": [["La", "2e", 0, 0, 0.2262], ["Sc", "3f", 0.3362, 0, 0], ["Sc", "3g", 0.6716, 0, 0.5], ["Sc", "4h", "1/3", "2/3", 0.255], ["In", "3f", 0.6557, 0, 0], ["In", "3g", 0.3463, 0, 0.5]], "relaxed_in": "r²SCAN", "before_relaxation": {"source": "a calculated one from the Alexandria database", "space_group": "P6_3/mcm", "cell": {"a": 8.931, "c": 6.398}, "sites": [["La", "2b", 0, 0, 0], ["Sc", "4d", "1/3", "2/3", 0], ["Sc", "6g", 0.3317, 0, 0.25], ["In", "6g", 0.6543, 0, 0.25]]}}, "notes_on_the_results": {"notes": ["The crystal's relaxation began in space group P6_3/mcm with 18 atoms in the primitive cell, and didn't keep that symmetry.", "The magnetic order is undecided, since the lowest states are too close to rank with confidence. DFT often gives a metal weak moments that the real one lacks, so this one's may not be real."]}, "run_times": {"relaxation_and_ground_state": ["The learned potential PET-MAD, first guess at the structure, which DFT may not use (18 atoms): 15 s on 4 vCPUs (Intel Xeon).", "r²SCAN single point, 2 runs (18 atoms): 17 s (150 k-points, light settings) and 26 s (36 k-points, spin-polarised) on 4 vCPUs (AMD EPYC).", "r²SCAN single point, 20 runs (spin-polarised): from 15 s (18 atoms, 150 k-points, light settings) to 9.9 min (36 atoms, 108 k-points, light settings) on 16 vCPUs, summing to 43 min.", "r²SCAN relaxation, 7 runs (spin-polarised): from 22 s (18 atoms, 150 k-points, 5 steps) to 6.4 min (36 atoms, 144 k-points, 4 steps) on 16 vCPUs, summing to 27 min.", "r²SCAN single point with band energies (36 atoms, 144 k-points, bands at 48 k-points, spin-polarised): 3.3 min on 16 vCPUs (AMD EPYC).", "Together these used 20 vCPU-hours."]}}